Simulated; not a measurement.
{"material": "amorphous Ho₀.₇Si₀.₃O₁.₆₅ on 4H-SiC", "family": "amorphous insulators on GaN and silicon carbide", "design": {"channel": "4H-SiC", "host": "Ho", "guest": "Si", "share": 0.3, "nitrogen": 0}, "what": "one periodic stack of amorphous Ho₀.₇Si₀.₃O₁.₆₅ and 4H-SiC(0001), with two interfaces", "formula": "Ho26C120H24O73Si131", "method": "Quenched from the melt with the learned potential PET-MAD, and partly relaxed in r²SCAN (our DFT code) with the channel's inner planes held. The barriers use this stack's line-up, HSE06 edges for the channel, and dielectric-dependent PBE0 edges for the vibrating glass. The channel is two mirrored halves, whose backs are capped with hydrogen and face each other across a gap.", "check_against_measurements": {"summary": "Barriers for holes were compared with 18 photoemission values from three groups, mostly of simple oxides on GaN. A change of insulator within one group's values was 0.63 eV off, against 1.03 eV for predicting no change, but among the metal oxides alone it was hardly better than predicting no change. Barriers for electrons failed the same check (1.6 eV off, no better than no change), and oxynitrides, the interface's own dipole and the other properties are unchecked.", "properties": {"barrier for holes": {"bar": "missed, with an error in a change of 0.63 eV, where 0.5 was allowed and predicting no change gives 1.03", "least_change_taken_as_resolved": "0.65 eV"}}, "failed": {"barrier for electrons": "an error in a change of 1.63 eV, against a bar of 0.50 and 1.60 for predicting no change"}}, "known_limit": "Against 12 measured cases on GaN and SiC, ten of this method's conduction edges were within about 0.8 eV, as often high as low. MgO's was about 3 eV too low, and that of an oxide of Al and Ti 1.5 eV too high. So a change in the barrier for electrons between insulators was no better than predicting none. Where our DFT code holds a lanthanide's 4f shell in the core, it uses pslibrary's PAW files with an added f projector. That projector was set by agreement with VASP, so a repeat in VASP isn't wholly independent.", "caveats": ["The learned potential treated Ho as Y. DFT has Ho with its 4f shell in the core, so the edges leave out any 4f levels.", "By our own rule, a cell is partly crystallised if its cations' strongest Bragg peak is over half a perfect crystal's. Glassy ones have 0.15 to 0.4 of it, and some lie between.", "The hybrid's gaps of these glasses can miss those of real films by about 2 eV either way. Silica's is 9.9 eV against a measured 8.9 (Afanas'ev and Stesmans, 2000), and MgO's barriers on GaN are 2.3 eV for holes and 0.1 for electrons, against a measured 1.2 and 2.8 (Supardan and colleagues, 2019)."], "quench_ps": 13.8, "partly_crystallised": false, "strongest_bragg_peak_of_the_cations": 0.261, "barriers_ev": {"electrons": 2.104, "holes": 1.121}, "r2scan_gap_at_one_k_point_ev": 2.814, "largest_force_left_ev_angstrom": 0.131, "structure_from_learned_potential": {"lattice_angstrom": [[9.228, 5.328, 0.0], [-9.228, 5.328, 0.0], [0.0, 0.0, 45.414]], "sites_fractional": [["Si", 0.0019, 0.4963, 0.604], ["Si", 0.1624, 0.8291, 0.6038], ["Si", 0.9979, 0.9958, 0.6016], ["Si", 0.1653, 0.3332, 0.6035], ["Si", 0.336, 0.6655, 0.6041], ["Si", 0.3346, 0.1672, 0.603], ["Si", 0.5007, 0.4989, 0.6011], ["Si", 0.6676, 0.8327, 0.6054], ["Si", 0.5006, 0.9962, 0.6065], ["Si", 0.6654, 0.3319, 0.6018], ["Si", 0.8331, 0.6653, 0.6022], ["Si", 0.8347, 0.165, 0.6045], ["C", 0.1677, 0.6658, 0.5905], ["C", 0.3327, 0.9971, 0.5918], ["C", 0.1666, 0.1654, 0.5903], ["C", 0.3334, 0.4985, 0.5895], ["C", 0.5017, 0.8333, 0.5906], ["C", 0.4999, 0.3319, 0.5881], ["C", 0.6669, 0.6666, 0.5896], ["C", 0.8324, 0.9983, 0.5899], ["C", 0.6654, 0.164, 0.5909], ["C", 0.834, 0.4979, 0.59], ["C", 0.0001, 0.8307, 0.5883], ["C", 0.9993, 0.3309, 0.5893], ["Si", 0.1669, 0.6667, 0.5483], ["Si", 0.3334, 0.9991, 0.5487], ["Si", 0.1666, 0.1667, 0.548], ["Si", 0.3331, 0.4999, 0.5478], ["Si", 0.5005, 0.8338, 0.5487], ["Si", 0.4999, 0.333, 0.5471], ["Si", 0.6667, 0.6672, 0.5478], ["Si", 0.8326, 0.9997, 0.5482], ["Si", 0.6662, 0.1656, 0.5485], ["Si", 0.8336, 0.4996, 0.5479], ["Si", 0.0002, 0.8328, 0.5473], ["Si", 0.9997, 0.3328, 0.548], ["C", 0.1667, 0.5, 0.5342], ["C", 0.3333, 0.8333, 0.5342], ["C", 0.1667, 1.0, 0.5342], ["C", 0.3333, 0.3333, 0.5342], ["C", 0.5, 0.6667, 0.5342], ["C", 0.5, 0.1667, 0.5342], ["C", 0.6667, 0.5, 0.5342], ["C", 0.8333, 0.8333, 0.5342], ["C", 0.6667, 1.0, 0.5342], ["C", 0.8333, 0.3333, 0.5342], ["C", 0.0, 0.6667, 0.5342], ["C", 0.0, 0.1667, 0.5342], ["Si", 0.1667, 0.5, 0.4925], ["Si", 0.3333, 0.8333, 0.4925], ["Si", 0.1667, 1.0, 0.4925], ["Si", 0.3333, 0.3333, 0.4925], ["Si", 0.5, 0.6667, 0.4925], ["Si", 0.5, 0.1667, 0.4925], ["Si", 0.6667, 0.5, 0.4925], ["Si", 0.8333, 0.8333, 0.4925], ["Si", 0.6667, 1.0, 0.4925], ["Si", 0.8333, 0.3333, 0.4925], ["Si", 0.0, 0.6667, 0.4925], ["Si", 0.0, 0.1667, 0.4925], ["C", 0.1667, 0.6667, 0.4787], ["C", 0.3333, 0.0, 0.4787], ["C", 0.1667, 0.1667, 0.4787], ["C", 0.3333, 0.5, 0.4787], ["C", 0.5, 0.8333, 0.4787], ["C", 0.5, 0.3333, 0.4787], ["C", 0.6667, 0.6667, 0.4787], ["C", 0.8333, 0.0, 0.4787], ["C", 0.6667, 0.1667, 0.4787], ["C", 0.8333, 0.5, 0.4787], ["C", 0.0, 0.8333, 0.4787], ["C", 0.0, 0.3333, 0.4787], ["Si", 0.1667, 0.6667, 0.4371], ["Si", 0.3333, 0.0, 0.4371], ["Si", 0.1667, 0.1667, 0.4371], ["Si", 0.3333, 0.5, 0.4371], ["Si", 0.5, 0.8333, 0.4371], ["Si", 0.5, 0.3333, 0.4371], ["Si", 0.6667, 0.6667, 0.4371], ["Si", 0.8333, 0.0, 0.4371], ["Si", 0.6667, 0.1667, 0.4371], ["Si", 0.8333, 0.5, 0.4371], ["Si", 0.0, 0.8333, 0.4371], ["Si", 0.0, 0.3333, 0.4371], ["C", 1.0, 0.5, 0.4234], ["C", 0.1667, 0.8333, 0.4234], ["C", 0.0, 0.0, 0.4234], ["C", 0.1667, 0.3333, 0.4234], ["C", 0.3333, 0.6667, 0.4234], ["C", 0.3333, 0.1667, 0.4234], ["C", 0.5, 0.5, 0.4234], ["C", 0.6667, 0.8333, 0.4234], ["C", 0.5, 1.0, 0.4234], ["C", 0.6667, 0.3333, 0.4234], ["C", 0.8333, 0.6667, 0.4234], ["C", 0.8333, 0.1667, 0.4234], ["Si", 1.0, 0.5, 0.3817], ["Si", 0.1667, 0.8333, 0.3817], ["Si", 0.0, 0.0, 0.3817], ["Si", 0.1667, 0.3333, 0.3817], ["Si", 0.3333, 0.6667, 0.3817], ["Si", 0.3333, 0.1667, 0.3817], ["Si", 0.5, 0.5, 0.3817], ["Si", 0.6667, 0.8333, 0.3817], ["Si", 0.5, 1.0, 0.3817], ["Si", 0.6667, 0.3333, 0.3817], ["Si", 0.8333, 0.6667, 0.3817], ["Si", 0.8333, 0.1667, 0.3817], ["C", 0.1667, 0.6667, 0.3678], ["C", 0.3333, 0.0, 0.3678], ["C", 0.1667, 0.1667, 0.3678], ["C", 0.3333, 0.5, 0.3678], ["C", 0.5, 0.8333, 0.3678], ["C", 0.5, 0.3333, 0.3678], ["C", 0.6667, 0.6667, 0.3678], ["C", 0.8333, 0.0, 0.3678], ["C", 0.6667, 0.1667, 0.3678], ["C", 0.8333, 0.5, 0.3678], ["C", 0.0, 0.8333, 0.3678], ["C", 0.0, 0.3333, 0.3678], ["H", 0.1667, 0.6667, 0.3442], ["H", 0.3333, 0.0, 0.3442], ["H", 0.1667, 0.1667, 0.3442], ["H", 0.3333, 0.5, 0.3442], ["H", 0.5, 0.8333, 0.3442], ["H", 0.5, 0.3333, 0.3442], ["H", 0.6667, 0.6667, 0.3442], ["H", 0.8333, 0.0, 0.3442], ["H", 0.6667, 0.1667, 0.3442], ["H", 0.8333, 0.5, 0.3442], ["H", 0.0, 0.8333, 0.3442], ["H", 0.0, 0.3333, 0.3442], ["Si", 0.0002, 0.5071, 0.0028], ["Si", 0.1685, 0.8397, 0.0009], ["Si", 0.0016, 0.002, 0.9997], ["Si", 0.1666, 0.3381, 0.0039], ["Si", 0.3325, 0.6689, 0.9999], ["Si", 0.3347, 0.1742, 0.9972], ["Si", 0.5038, 0.5052, 0.0004], ["Si", 0.6657, 0.8412, 0.9978], ["Si", 0.4955, 0.0013, 0.9981], ["Si", 0.6695, 0.3372, 0.9999], ["Si", 0.8358, 0.673, 0.0004], ["Si", 0.836, 0.1745, 0.0013], ["C", 0.1682, 0.6729, 0.0141], ["C", 0.3337, 0.0071, 0.0128], ["C", 0.1673, 0.169, 0.0132], ["C", 0.3355, 0.5037, 0.0145], ["C", 0.4994, 0.8371, 0.0132], ["C", 0.5007, 0.3359, 0.0132], ["C", 0.6694, 0.6749, 0.0129], ["C", 0.8354, 0.0052, 0.0122], ["C", 0.6659, 0.1674, 0.0131], ["C", 0.8331, 0.5056, 0.0143], ["C", 0.0013, 0.8377, 0.0147], ["C", 0.9994, 0.3387, 0.016], ["Si", 0.1673, 0.6682, 0.0558], ["Si", 0.3338, 0.0018, 0.0549], ["Si", 0.1672, 0.1663, 0.0554], ["Si", 0.3343, 0.5011, 0.0559], ["Si", 0.5001, 0.8341, 0.0549], ["Si", 0.4997, 0.3332, 0.055], ["Si", 0.6671, 0.6684, 0.0551], ["Si", 0.8333, 0.0004, 0.0551], ["Si", 0.6661, 0.1662, 0.0552], ["Si", 0.8328, 0.5011, 0.0558], ["Si", 0.0002, 0.834, 0.0559], ["Si", 0.9993, 0.3339, 0.0568], ["C", 0.1667, 0.5, 0.0692], ["C", 0.3333, 0.8333, 0.0692], ["C", 0.1667, 1.0, 0.0692], ["C", 0.3333, 0.3333, 0.0692], ["C", 0.5, 0.6667, 0.0692], ["C", 0.5, 0.1667, 0.0692], ["C", 0.6667, 0.5, 0.0692], ["C", 0.8333, 0.8333, 0.0692], ["C", 0.6667, 1.0, 0.0692], ["C", 0.8333, 0.3333, 0.0692], ["C", 0.0, 0.6667, 0.0692], ["C", 0.0, 0.1667, 0.0692], ["Si", 0.1667, 0.5, 0.1109], ["Si", 0.3333, 0.8333, 0.1109], ["Si", 0.1667, 1.0, 0.1109], ["Si", 0.3333, 0.3333, 0.1109], ["Si", 0.5, 0.6667, 0.1109], ["Si", 0.5, 0.1667, 0.1109], ["Si", 0.6667, 0.5, 0.1109], ["Si", 0.8333, 0.8333, 0.1109], ["Si", 0.6667, 1.0, 0.1109], ["Si", 0.8333, 0.3333, 0.1109], ["Si", 0.0, 0.6667, 0.1109], ["Si", 0.0, 0.1667, 0.1109], ["C", 0.1667, 0.6667, 0.1248], ["C", 0.3333, 0.0, 0.1248], ["C", 0.1667, 0.1667, 0.1248], ["C", 0.3333, 0.5, 0.1248], ["C", 0.5, 0.8333, 0.1248], ["C", 0.5, 0.3333, 0.1248], ["C", 0.6667, 0.6667, 0.1248], ["C", 0.8333, 0.0, 0.1248], ["C", 0.6667, 0.1667, 0.1248], ["C", 0.8333, 0.5, 0.1248], ["C", 0.0, 0.8333, 0.1248], ["C", 0.0, 0.3333, 0.1248], ["Si", 0.1667, 0.6667, 0.1663], ["Si", 0.3333, 0.0, 0.1663], ["Si", 0.1667, 0.1667, 0.1663], ["Si", 0.3333, 0.5, 0.1663], ["Si", 0.5, 0.8333, 0.1663], ["Si", 0.5, 0.3333, 0.1663], ["Si", 0.6667, 0.6667, 0.1663], ["Si", 0.8333, 0.0, 0.1663], ["Si", 0.6667, 0.1667, 0.1663], ["Si", 0.8333, 0.5, 0.1663], ["Si", 0.0, 0.8333, 0.1663], ["Si", 0.0, 0.3333, 0.1663], ["C", 1.0, 0.5, 0.1801], ["C", 0.1667, 0.8333, 0.1801], ["C", 0.0, 0.0, 0.1801], ["C", 0.1667, 0.3333, 0.1801], ["C", 0.3333, 0.6667, 0.1801], ["C", 0.3333, 0.1667, 0.1801], ["C", 0.5, 0.5, 0.1801], ["C", 0.6667, 0.8333, 0.1801], ["C", 0.5, 1.0, 0.1801], ["C", 0.6667, 0.3333, 0.1801], ["C", 0.8333, 0.6667, 0.1801], ["C", 0.8333, 0.1667, 0.1801], ["Si", 1.0, 0.5, 0.2218], ["Si", 0.1667, 0.8333, 0.2218], ["Si", 0.0, 0.0, 0.2218], ["Si", 0.1667, 0.3333, 0.2218], ["Si", 0.3333, 0.6667, 0.2218], ["Si", 0.3333, 0.1667, 0.2218], ["Si", 0.5, 0.5, 0.2218], ["Si", 0.6667, 0.8333, 0.2218], ["Si", 0.5, 1.0, 0.2218], ["Si", 0.6667, 0.3333, 0.2218], ["Si", 0.8333, 0.6667, 0.2218], ["Si", 0.8333, 0.1667, 0.2218], ["C", 0.1667, 0.6667, 0.2357], ["C", 0.3333, 0.0, 0.2357], ["C", 0.1667, 0.1667, 0.2357], ["C", 0.3333, 0.5, 0.2357], ["C", 0.5, 0.8333, 0.2357], ["C", 0.5, 0.3333, 0.2357], ["C", 0.6667, 0.6667, 0.2357], ["C", 0.8333, 0.0, 0.2357], ["C", 0.6667, 0.1667, 0.2357], ["C", 0.8333, 0.5, 0.2357], ["C", 0.0, 0.8333, 0.2357], ["C", 0.0, 0.3333, 0.2357], ["H", 0.1667, 0.6667, 0.2592], ["H", 0.3333, 0.0, 0.2592], ["H", 0.1667, 0.1667, 0.2592], ["H", 0.3333, 0.5, 0.2592], ["H", 0.5, 0.8333, 0.2592], ["H", 0.5, 0.3333, 0.2592], ["H", 0.6667, 0.6667, 0.2592], ["H", 0.8333, 0.0, 0.2592], ["H", 0.6667, 0.1667, 0.2592], ["H", 0.8333, 0.5, 0.2592], ["H", 0.0, 0.8333, 0.2592], ["H", 0.0, 0.3333, 0.2592], ["O", 0.6636, 0.472, 0.8962], ["O", 0.141, 0.3367, 0.9679], ["O", 0.8575, 0.1364, 0.8218], ["Ho", 0.8894, 0.8265, 0.7327], ["Si", 0.5703, 0.5881, 0.7676], ["Si", 0.9847, 0.8242, 0.6532], ["O", 0.1007, 0.6239, 0.7897], ["O", 0.398, 0.023, 0.6943], ["Ho", 0.5426, 0.3571, 0.9337], ["Ho", 0.2959, 0.1495, 0.7073], ["Si", 0.144, 0.3204, 0.6745], ["O", 0.4894, 0.8471, 0.9065], ["O", 0.001, 0.4942, 0.9666], ["O", 0.9996, 0.7163, 0.8403], ["O", 0.6952, 0.7609, 0.767], ["O", 0.2678, 0.2745, 0.7425], ["O", 0.5458, 0.1632, 0.9116], ["O", 0.0057, 0.4902, 0.6395], ["O", 0.6823, 0.5058, 0.8381], ["Ho", 0.1892, 0.7937, 0.7576], ["Ho", 0.6655, 0.0579, 0.9302], ["O", 0.0346, 0.8531, 0.7873], ["O", 0.8472, 0.6818, 0.6383], ["Ho", 0.5738, 0.8394, 0.7373], ["Ho", 0.8325, 0.0015, 0.8613], ["Ho", 0.8607, 0.0178, 0.6787], ["O", 0.9917, 0.295, 0.6884], ["O", 0.3252, 0.6582, 0.9646], ["O", 0.9162, 0.4704, 0.8777], ["O", 0.8606, 0.2037, 0.9637], ["O", 0.3975, 0.4638, 0.9109], ["O", 0.5774, 0.9069, 0.8498], ["Ho", 0.5457, 0.5478, 0.8668], ["Ho", 0.2044, 0.2697, 0.9255], ["Ho", 0.322, 0.9826, 0.9174], ["O", 0.1656, 0.3402, 0.639], ["O", 0.6446, 0.4911, 0.7752], ["O", 0.2981, 0.1276, 0.7988], ["Ho", 0.179, 0.6437, 0.673], ["Ho", 0.883, 0.6644, 0.8792], ["O", 0.4829, 0.999, 0.9624], ["O", 0.6615, 0.8548, 0.9616], ["O", 0.155, 0.8457, 0.9642], ["O", 0.1328, 0.8194, 0.6413], ["O", 0.4949, 0.5763, 0.7349], ["Si", 0.5015, 0.3378, 0.6527], ["O", 0.8449, 0.3399, 0.7924], ["O", 0.0571, 0.3727, 0.9205], ["O", 0.091, 0.4123, 0.827], ["Ho", 0.1878, 0.9164, 0.8262], ["O", 0.6811, 0.3413, 0.9647], ["O", 0.4371, 0.5358, 0.7925], ["O", 0.6479, 0.3365, 0.6391], ["O", 0.0409, 0.276, 0.776], ["Si", 0.4342, 0.8293, 0.8712], ["O", 0.3603, 0.1944, 0.6389], ["Ho", 0.8857, 0.5967, 0.7992], ["O", 0.6741, 0.0734, 0.6912], ["O", 0.0976, 0.0443, 0.8492], ["O", 0.2688, 0.4774, 0.6886], ["Si", 0.0085, 0.3592, 0.9534], ["Si", 0.2165, 0.1898, 0.8657], ["Si", 0.5045, 0.9778, 0.6794], ["O", 0.9319, 0.645, 0.7441], ["Ho", 0.1038, 0.4557, 0.8738], ["O", 0.6698, 0.8279, 0.6412], ["O", 0.3243, 0.8956, 0.8729], ["O", 0.8304, 0.3725, 0.7223], ["Si", 0.0054, 0.8349, 0.9498], ["Si", 0.9502, 0.5427, 0.7204], ["O", 0.6359, 0.0362, 0.7627], ["O", 0.3298, 0.1862, 0.9605], ["O", 0.3396, 0.6608, 0.6396], ["O", 0.4998, 0.3509, 0.6868], ["Ho", 0.6944, 0.2942, 0.8723], ["O", 0.1237, 0.5892, 0.7234], ["O", 0.2732, 0.1451, 0.8969], ["O", 0.1361, 0.1706, 0.6822], ["O", 0.1484, 0.9681, 0.7364], ["O", 0.7813, 0.1314, 0.8896], ["O", 0.7015, 0.8036, 0.7011], ["O", 0.5069, 0.4849, 0.638], ["O", 0.0326, 0.8332, 0.9154], ["Ho", 0.4916, 0.3298, 0.8094], ["O", 0.3405, 0.6543, 0.8619], ["O", 0.991, 0.9702, 0.6376], ["O", 0.5117, 0.5123, 0.9647], ["O", 0.3562, 0.8733, 0.8064], ["Ho", 0.8389, 0.1996, 0.746], ["O", 0.896, 0.0378, 0.7315], ["Si", 0.9606, 0.2976, 0.8057], ["Ho", 0.8201, 0.3296, 0.6715], ["Ho", 0.1243, 0.1021, 0.7717], ["O", 0.5719, 0.2001, 0.8323], ["O", 0.738, 0.7694, 0.8764], ["Ho", 0.4827, 0.6705, 0.9358], ["O", 0.3577, 0.7111, 0.7587], ["O", 0.8355, 0.1637, 0.6401], ["O", 0.0066, 0.9833, 0.9628], ["O", 0.8616, 0.6952, 0.9639], ["O", 0.5003, 0.9922, 0.6427], ["O", 0.4394, 0.8056, 0.6902], ["O", 0.1161, 0.2511, 0.8801], ["Ho", 0.295, 0.6415, 0.8065], ["Ho", 0.5212, 0.6562, 0.6738], ["O", 0.9448, 0.5754, 0.6857], ["Ho", 0.2614, 0.4743, 0.7402], ["Ho", 0.5916, 0.0394, 0.8094], ["O", 0.3591, 0.3218, 0.85], ["O", 0.9702, 0.8568, 0.6863]]}, "structure_after_r2scan": {"lattice_angstrom": [[9.228, 5.328, 0.0], [-9.228, 5.328, 0.0], [0.0, 0.0, 45.414]], "sites_fractional": [["Si", 1.0, 0.4937, 0.604], ["Si", 0.1608, 0.8276, 0.604], ["Si", 0.9965, 0.994, 0.602], ["Si", 0.1639, 0.331, 0.6034], ["Si", 0.334, 0.6636, 0.6043], ["Si", 0.3335, 0.166, 0.6031], ["Si", 0.4994, 0.4973, 0.6014], ["Si", 0.6656, 0.8304, 0.6057], ["Si", 0.4989, 0.9945, 0.6064], ["Si", 0.6641, 0.3306, 0.602], ["Si", 0.8317, 0.6637, 0.6023], ["Si", 0.8333, 0.1627, 0.6046], ["C", 0.1661, 0.6643, 0.5906], ["C", 0.3313, 0.9959, 0.5919], ["C", 0.1652, 0.1635, 0.5904], ["C", 0.3323, 0.4969, 0.5896], ["C", 0.5, 0.8316, 0.5907], ["C", 0.4989, 0.3309, 0.5882], ["C", 0.6655, 0.6647, 0.5897], ["C", 0.8312, 0.9962, 0.59], ["C", 0.6642, 0.1627, 0.591], ["C", 0.8327, 0.4966, 0.59], ["C", 0.999, 0.8296, 0.5884], ["C", 0.9982, 0.3289, 0.5892], ["Si", 0.1667, 0.6664, 0.5485], ["Si", 0.333, 0.9987, 0.5488], ["Si", 0.1662, 0.1662, 0.5482], ["Si", 0.333, 0.4997, 0.548], ["Si", 0.5003, 0.8334, 0.5488], ["Si", 0.4998, 0.3329, 0.5473], ["Si", 0.6664, 0.6669, 0.548], ["Si", 0.8324, 0.9993, 0.5484], ["Si", 0.666, 0.1654, 0.5487], ["Si", 0.8334, 0.4993, 0.5481], ["Si", 0.0, 0.8326, 0.5475], ["Si", 0.9995, 0.3324, 0.5481], ["C", 0.1667, 0.5, 0.5342], ["C", 0.3333, 0.8333, 0.5342], ["C", 0.1667, 1.0, 0.5342], ["C", 0.3333, 0.3333, 0.5342], ["C", 0.5, 0.6667, 0.5342], ["C", 0.5, 0.1667, 0.5342], ["C", 0.6667, 0.5, 0.5342], ["C", 0.8333, 0.8333, 0.5342], ["C", 0.6667, 1.0, 0.5342], ["C", 0.8333, 0.3333, 0.5342], ["C", 0.0, 0.6667, 0.5342], ["C", 0.0, 0.1667, 0.5342], ["Si", 0.1667, 0.5, 0.4925], ["Si", 0.3333, 0.8333, 0.4925], ["Si", 0.1667, 1.0, 0.4925], ["Si", 0.3333, 0.3333, 0.4925], ["Si", 0.5, 0.6667, 0.4925], ["Si", 0.5, 0.1667, 0.4925], ["Si", 0.6667, 0.5, 0.4925], ["Si", 0.8333, 0.8333, 0.4925], ["Si", 0.6667, 1.0, 0.4925], ["Si", 0.8333, 0.3333, 0.4925], ["Si", 0.0, 0.6667, 0.4925], ["Si", 0.0, 0.1667, 0.4925], ["C", 0.1667, 0.6667, 0.4787], ["C", 0.3333, 0.0, 0.4787], ["C", 0.1667, 0.1667, 0.4787], ["C", 0.3333, 0.5, 0.4787], ["C", 0.5, 0.8333, 0.4787], ["C", 0.5, 0.3333, 0.4787], ["C", 0.6667, 0.6667, 0.4787], ["C", 0.8333, 0.0, 0.4787], ["C", 0.6667, 0.1667, 0.4787], ["C", 0.8333, 0.5, 0.4787], ["C", 0.0, 0.8333, 0.4787], ["C", 0.0, 0.3333, 0.4787], ["Si", 0.1667, 0.6667, 0.4371], ["Si", 0.3333, 0.0, 0.4371], ["Si", 0.1667, 0.1667, 0.4371], ["Si", 0.3333, 0.5, 0.4371], ["Si", 0.5, 0.8333, 0.4371], ["Si", 0.5, 0.3333, 0.4371], ["Si", 0.6667, 0.6667, 0.4371], ["Si", 0.8333, 0.0, 0.4371], ["Si", 0.6667, 0.1667, 0.4371], ["Si", 0.8333, 0.5, 0.4371], ["Si", 0.0, 0.8333, 0.4371], ["Si", 0.0, 0.3333, 0.4371], ["C", 1.0, 0.5, 0.4234], ["C", 0.1667, 0.8333, 0.4234], ["C", 0.0, 0.0, 0.4234], ["C", 0.1667, 0.3333, 0.4234], ["C", 0.3333, 0.6667, 0.4234], ["C", 0.3333, 0.1667, 0.4234], ["C", 0.5, 0.5, 0.4234], ["C", 0.6667, 0.8333, 0.4234], ["C", 0.5, 1.0, 0.4234], ["C", 0.6667, 0.3333, 0.4234], ["C", 0.8333, 0.6667, 0.4234], ["C", 0.8333, 0.1667, 0.4234], ["Si", 1.0, 0.5, 0.3817], ["Si", 0.1667, 0.8333, 0.3817], ["Si", 0.0, 0.0, 0.3817], ["Si", 0.1667, 0.3333, 0.3817], ["Si", 0.3333, 0.6667, 0.3817], ["Si", 0.3333, 0.1667, 0.3817], ["Si", 0.5, 0.5, 0.3817], ["Si", 0.6667, 0.8333, 0.3817], ["Si", 0.5, 1.0, 0.3817], ["Si", 0.6667, 0.3333, 0.3817], ["Si", 0.8333, 0.6667, 0.3817], ["Si", 0.8333, 0.1667, 0.3817], ["C", 0.1667, 0.6667, 0.3678], ["C", 0.3333, 0.0, 0.3678], ["C", 0.1667, 0.1667, 0.3678], ["C", 0.3333, 0.5, 0.3678], ["C", 0.5, 0.8333, 0.3678], ["C", 0.5, 0.3333, 0.3678], ["C", 0.6667, 0.6667, 0.3678], ["C", 0.8333, 0.0, 0.3678], ["C", 0.6667, 0.1667, 0.3678], ["C", 0.8333, 0.5, 0.3678], ["C", 0.0, 0.8333, 0.3678], ["C", 0.0, 0.3333, 0.3678], ["H", 0.1667, 0.6667, 0.3442], ["H", 0.3333, 0.0, 0.3442], ["H", 0.1667, 0.1667, 0.3442], ["H", 0.3333, 0.5, 0.3442], ["H", 0.5, 0.8333, 0.3442], ["H", 0.5, 0.3333, 0.3442], ["H", 0.6667, 0.6667, 0.3442], ["H", 0.8333, 0.0, 0.3442], ["H", 0.6667, 0.1667, 0.3442], ["H", 0.8333, 0.5, 0.3442], ["H", 0.0, 0.8333, 0.3442], ["H", 0.0, 0.3333, 0.3442], ["Si", 0.0004, 0.5047, 0.002], ["Si", 0.1683, 0.8377, 0.0005], ["Si", 0.0014, 0.0001, 0.9995], ["Si", 0.1667, 0.336, 0.0033], ["Si", 0.3334, 0.6669, 0.9992], ["Si", 0.3348, 0.1729, 0.9968], ["Si", 0.5046, 0.5028, 0.9999], ["Si", 0.6656, 0.8392, 0.9979], ["Si", 0.4944, 0.9992, 0.998], ["Si", 0.6694, 0.3357, 0.9992], ["Si", 0.8357, 0.671, 0.0002], ["Si", 0.8361, 0.1726, 0.001], ["C", 0.1685, 0.6708, 0.0135], ["C", 0.3331, 0.0054, 0.0127], ["C", 0.1671, 0.1676, 0.013], ["C", 0.3357, 0.5015, 0.014], ["C", 0.4991, 0.8355, 0.0131], ["C", 0.5011, 0.3343, 0.0131], ["C", 0.6694, 0.673, 0.0129], ["C", 0.8356, 0.0037, 0.0122], ["C", 0.666, 0.166, 0.0128], ["C", 0.8338, 0.5038, 0.0139], ["C", 0.0014, 0.836, 0.0145], ["C", 0.9999, 0.337, 0.0156], ["Si", 0.1674, 0.6678, 0.0554], ["Si", 0.3336, 0.0014, 0.0548], ["Si", 0.1672, 0.1661, 0.0552], ["Si", 0.3344, 0.5006, 0.0555], ["Si", 0.4998, 0.8337, 0.0547], ["Si", 0.4997, 0.3328, 0.0548], ["Si", 0.6671, 0.668, 0.0549], ["Si", 0.8334, 0.0002, 0.0549], ["Si", 0.666, 0.1659, 0.0549], ["Si", 0.833, 0.5007, 0.0555], ["Si", 0.0002, 0.8338, 0.0557], ["Si", 0.9994, 0.3337, 0.0565], ["C", 0.1667, 0.5, 0.0692], ["C", 0.3333, 0.8333, 0.0692], ["C", 0.1667, 1.0, 0.0692], ["C", 0.3333, 0.3333, 0.0692], ["C", 0.5, 0.6667, 0.0692], ["C", 0.5, 0.1667, 0.0692], ["C", 0.6667, 0.5, 0.0692], ["C", 0.8333, 0.8333, 0.0692], ["C", 0.6667, 1.0, 0.0692], ["C", 0.8333, 0.3333, 0.0692], ["C", 0.0, 0.6667, 0.0692], ["C", 0.0, 0.1667, 0.0692], ["Si", 0.1667, 0.5, 0.1109], ["Si", 0.3333, 0.8333, 0.1109], ["Si", 0.1667, 1.0, 0.1109], ["Si", 0.3333, 0.3333, 0.1109], ["Si", 0.5, 0.6667, 0.1109], ["Si", 0.5, 0.1667, 0.1109], ["Si", 0.6667, 0.5, 0.1109], ["Si", 0.8333, 0.8333, 0.1109], ["Si", 0.6667, 1.0, 0.1109], ["Si", 0.8333, 0.3333, 0.1109], ["Si", 0.0, 0.6667, 0.1109], ["Si", 0.0, 0.1667, 0.1109], ["C", 0.1667, 0.6667, 0.1248], ["C", 0.3333, 0.0, 0.1248], ["C", 0.1667, 0.1667, 0.1248], ["C", 0.3333, 0.5, 0.1248], ["C", 0.5, 0.8333, 0.1248], ["C", 0.5, 0.3333, 0.1248], ["C", 0.6667, 0.6667, 0.1248], ["C", 0.8333, 0.0, 0.1248], ["C", 0.6667, 0.1667, 0.1248], ["C", 0.8333, 0.5, 0.1248], ["C", 0.0, 0.8333, 0.1248], ["C", 0.0, 0.3333, 0.1248], ["Si", 0.1667, 0.6667, 0.1663], ["Si", 0.3333, 0.0, 0.1663], ["Si", 0.1667, 0.1667, 0.1663], ["Si", 0.3333, 0.5, 0.1663], ["Si", 0.5, 0.8333, 0.1663], ["Si", 0.5, 0.3333, 0.1663], ["Si", 0.6667, 0.6667, 0.1663], ["Si", 0.8333, 0.0, 0.1663], ["Si", 0.6667, 0.1667, 0.1663], ["Si", 0.8333, 0.5, 0.1663], ["Si", 0.0, 0.8333, 0.1663], ["Si", 0.0, 0.3333, 0.1663], ["C", 1.0, 0.5, 0.1801], ["C", 0.1667, 0.8333, 0.1801], ["C", 0.0, 0.0, 0.1801], ["C", 0.1667, 0.3333, 0.1801], ["C", 0.3333, 0.6667, 0.1801], ["C", 0.3333, 0.1667, 0.1801], ["C", 0.5, 0.5, 0.1801], ["C", 0.6667, 0.8333, 0.1801], ["C", 0.5, 1.0, 0.1801], ["C", 0.6667, 0.3333, 0.1801], ["C", 0.8333, 0.6667, 0.1801], ["C", 0.8333, 0.1667, 0.1801], ["Si", 1.0, 0.5, 0.2218], ["Si", 0.1667, 0.8333, 0.2218], ["Si", 0.0, 0.0, 0.2218], ["Si", 0.1667, 0.3333, 0.2218], ["Si", 0.3333, 0.6667, 0.2218], ["Si", 0.3333, 0.1667, 0.2218], ["Si", 0.5, 0.5, 0.2218], ["Si", 0.6667, 0.8333, 0.2218], ["Si", 0.5, 1.0, 0.2218], ["Si", 0.6667, 0.3333, 0.2218], ["Si", 0.8333, 0.6667, 0.2218], ["Si", 0.8333, 0.1667, 0.2218], ["C", 0.1667, 0.6667, 0.2357], ["C", 0.3333, 0.0, 0.2357], ["C", 0.1667, 0.1667, 0.2357], ["C", 0.3333, 0.5, 0.2357], ["C", 0.5, 0.8333, 0.2357], ["C", 0.5, 0.3333, 0.2357], ["C", 0.6667, 0.6667, 0.2357], ["C", 0.8333, 0.0, 0.2357], ["C", 0.6667, 0.1667, 0.2357], ["C", 0.8333, 0.5, 0.2357], ["C", 0.0, 0.8333, 0.2357], ["C", 0.0, 0.3333, 0.2357], ["H", 0.1667, 0.6667, 0.2592], ["H", 0.3333, 0.0, 0.2592], ["H", 0.1667, 0.1667, 0.2592], ["H", 0.3333, 0.5, 0.2592], ["H", 0.5, 0.8333, 0.2592], ["H", 0.5, 0.3333, 0.2592], ["H", 0.6667, 0.6667, 0.2592], ["H", 0.8333, 0.0, 0.2592], ["H", 0.6667, 0.1667, 0.2592], ["H", 0.8333, 0.5, 0.2592], ["H", 0.0, 0.8333, 0.2592], ["H", 0.0, 0.3333, 0.2592], ["O", 0.6619, 0.4574, 0.8938], ["O", 0.1407, 0.332, 0.967], ["O", 0.8527, 0.1449, 0.8252], ["Ho", 0.8838, 0.8249, 0.7337], ["Si", 0.5563, 0.5767, 0.7648], ["Si", 0.9812, 0.8201, 0.6536], ["O", 0.1054, 0.6595, 0.7935], ["O", 0.3974, 0.0212, 0.6945], ["Ho", 0.5413, 0.3496, 0.9326], ["Ho", 0.2954, 0.1468, 0.7072], ["Si", 0.1414, 0.3139, 0.6744], ["O", 0.4985, 0.8388, 0.9069], ["O", 0.0018, 0.4897, 0.9657], ["O", 0.9766, 0.7177, 0.8393], ["O", 0.6829, 0.749, 0.7654], ["O", 0.2632, 0.2705, 0.7416], ["O", 0.5475, 0.1556, 0.912], ["O", 0.0017, 0.4841, 0.6395], ["O", 0.6732, 0.515, 0.8339], ["Ho", 0.1714, 0.7804, 0.7537], ["Ho", 0.6611, 0.0453, 0.9317], ["O", 0.0117, 0.8512, 0.7841], ["O", 0.8448, 0.6788, 0.6384], ["Ho", 0.5661, 0.8364, 0.7373], ["Ho", 0.8197, 0.9911, 0.8627], ["Ho", 0.8557, 0.0112, 0.679], ["O", 0.9888, 0.2888, 0.688], ["O", 0.3308, 0.6553, 0.9638], ["O", 0.92, 0.4655, 0.876], ["O", 0.8598, 0.1994, 0.9632], ["O", 0.4006, 0.4572, 0.9108], ["O", 0.5833, 0.9087, 0.8515], ["Ho", 0.5448, 0.541, 0.8665], ["Ho", 0.2069, 0.2676, 0.9248], ["Ho", 0.3224, 0.98, 0.9182], ["O", 0.1633, 0.3359, 0.639], ["O", 0.627, 0.4775, 0.773], ["O", 0.2996, 0.1128, 0.7964], ["Ho", 0.1708, 0.6278, 0.6726], ["Ho", 0.88, 0.6574, 0.8797], ["O", 0.479, 0.9948, 0.9623], ["O", 0.6613, 0.8516, 0.9618], ["O", 0.154, 0.843, 0.9637], ["O", 0.1292, 0.8151, 0.6416], ["O", 0.4872, 0.5756, 0.7315], ["Si", 0.5004, 0.3363, 0.6529], ["O", 0.8556, 0.3484, 0.7906], ["O", 0.0567, 0.3663, 0.9195], ["O", 0.095, 0.4184, 0.8257], ["Ho", 0.1738, 0.8964, 0.822], ["O", 0.6792, 0.3392, 0.9641], ["O", 0.4137, 0.5247, 0.7869], ["O", 0.6468, 0.3347, 0.6393], ["O", 0.0317, 0.2571, 0.7775], ["Si", 0.4365, 0.822, 0.8723], ["O", 0.3599, 0.1938, 0.6389], ["Ho", 0.8696, 0.5985, 0.7992], ["O", 0.6705, 0.0663, 0.6906], ["O", 0.1115, 0.0371, 0.8479], ["O", 0.2635, 0.4724, 0.6885], ["Si", 0.0083, 0.354, 0.9525], ["Si", 0.2217, 0.1816, 0.8652], ["Si", 0.5005, 0.9729, 0.6791], ["O", 0.9235, 0.6359, 0.7432], ["Ho", 0.1091, 0.4502, 0.8728], ["O", 0.6657, 0.8234, 0.6415], ["O", 0.3233, 0.8824, 0.8761], ["O", 0.8201, 0.358, 0.7218], ["Si", 0.0037, 0.8315, 0.9495], ["Si", 0.9381, 0.5284, 0.7201], ["O", 0.6407, 0.029, 0.7645], ["O", 0.3311, 0.1856, 0.9601], ["O", 0.3352, 0.6572, 0.6399], ["O", 0.4969, 0.3461, 0.6871], ["Ho", 0.7014, 0.2803, 0.8738], ["O", 0.1119, 0.5749, 0.724], ["O", 0.2775, 0.1422, 0.8972], ["O", 0.1359, 0.1652, 0.682], ["O", 0.1469, 0.9636, 0.7353], ["O", 0.7821, 0.1245, 0.8916], ["O", 0.697, 0.8039, 0.7016], ["O", 0.506, 0.4837, 0.6384], ["O", 0.027, 0.8266, 0.915], ["Ho", 0.4903, 0.3199, 0.8092], ["O", 0.3471, 0.6484, 0.8617], ["O", 0.9876, 0.9663, 0.6381], ["O", 0.5161, 0.5079, 0.9642], ["O", 0.368, 0.8705, 0.8125], ["Ho", 0.8387, 0.1938, 0.747], ["O", 0.8969, 0.0366, 0.7307], ["Si", 0.9593, 0.2963, 0.8063], ["Ho", 0.8154, 0.3189, 0.6712], ["Ho", 0.1252, 0.0976, 0.771], ["O", 0.5848, 0.2078, 0.8326], ["O", 0.7332, 0.7589, 0.8779], ["Ho", 0.4894, 0.6648, 0.936], ["O", 0.3469, 0.7142, 0.758], ["O", 0.8329, 0.1593, 0.6401], ["O", 0.0056, 0.9799, 0.9625], ["O", 0.8608, 0.6919, 0.9638], ["O", 0.4969, 0.9893, 0.6426], ["O", 0.434, 0.8009, 0.6901], ["O", 0.1209, 0.2452, 0.879], ["Ho", 0.2919, 0.6449, 0.8056], ["Ho", 0.5176, 0.6553, 0.6743], ["O", 0.9378, 0.563, 0.6854], ["Ho", 0.2593, 0.4693, 0.7402], ["Ho", 0.5913, 0.0368, 0.8109], ["O", 0.3623, 0.3146, 0.849], ["O", 0.9618, 0.8482, 0.6869]]}, "definitions": "The barrier for holes is the channel's valence edge less the insulator's, and that for electrons is the insulator's conduction edge less the channel's. By our own rule, the glass's valence edge passes over one filled level for every 20 anions, which in oxides usually puts it 0.2 to 0.7 eV under the highest, and with nitrogen can put it further. Its conduction edge passes over up to as many empty levels that are spread over fewer than ten atoms.", "run_times": ["r²SCAN and HSE06 on the channel's crystal in our DFT code (8 atoms): 8 s on 16 vCPUs (Intel Xeon).", "melt, quench and vibrations of the glass with PET-MAD, 6 runs (106 atoms): 1,112 to 1,254 s each on 4 vCPUs (Intel Xeon).", "r²SCAN relaxation of the glass in our DFT code, 6 runs (106 atoms): 149 to 570 s each on 16 vCPUs (Intel Xeon).", "levels of the glass in our DFT code, once with HSE06 and twice with dielectric-dependent PBE0, 6 runs (106 atoms): 219 to 555 s each on 16 vCPUs (AMD EPYC, Intel Xeon).", "melt and quench of the insulator on the channel with PET-MAD, 10 runs (278 atoms): 592 to 1,473 s each on 16 vCPUs (AMD EPYC, Intel Xeon).", "r²SCAN relaxation of the stack in our DFT code, 10 runs (374 atoms): 213 to 825 s each on 16 vCPUs (AMD EPYC, Intel Xeon)."]}